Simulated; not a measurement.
{"formula": "NaFe(SO4)F·2H2O", "space_group": "P2_1/m", "property": "relaxed structure and formation energy", "method": {"name": "r²SCAN+U (U = 2.5 eV on Fe)", "program": "dft", "known_error": "On oxides and halides with a U in our tests, it missed measured formation enthalpies by 0.03 eV per atom and volumes by 1% on average. Its competing phases and elements may have used any of our builds. Put on one zero, their energies agreed within 0.13 meV per atom in nine of ten, but about one magnetic run in fifty ended in another state."}, "notes": ["A learned potential took the relaxation's first steps, and DFT finished it. No distortion of lower symmetry was looked for, except any that an order of spins or orbitals brings, so the crystal may be unstable against one.", "The hull is built from a list of measured and predicted phases of these elements, in the same method. Most of those were relaxed by a learned potential and then loosely by DFT, which in a few left the potential's cell as it was.", "The energies of the metals with a U, and of O₂, F₂ and Cl₂, each have a shift that is fitted to measured formation enthalpies.", "In our tests on fluorides of Cr and Co, the method favoured the metal's higher valence by about 0.2 eV per metal atom, which bears on the energy above the hull.", "The formation energy leaves out zero-point energy, which matters with so much hydrogen.", "A label such as H1 counts that element's sites, in the structure's order.", "Our list of phases has no other structure of this formula, so none was compared.", "In our tests on oxides, the gap in r²SCAN with a U missed measured ones by 0.5 eV on average, and was about as often too wide as too narrow.", "r²SCAN+U can choose the wrong magnetic order, or give one to a crystal that really has none."], "caution": "Some of these results are doubtful; see the notes after them.", "structure": {"cell": {"a": 5.739, "b": 7.355, "c": 7.246, "beta": 113.65}, "sites": [["Na", "2e", 0.3718, 0.25, 0.7986], ["Fe", "2a", 0, 0, 0], ["H", "4f", 0.3037, 0.5913, 0.3807], ["H", "4f", 0.4311, 0.0685, 0.3113], ["S", "2e", 0.8442, 0.25, 0.3039], ["O", "2e", 0.1061, 0.25, 0.4527], ["O", "2e", 0.6621, 0.25, 0.4071], ["O", "4f", 0.2143, 0.5859, 0.8274], ["O", "4f", 0.3399, 0.5469, 0.2681], ["F", "2e", 0.1197, 0.25, 0.9704]], "relaxed_in": "r²SCAN+U (U = 2.5 eV on Fe)", "before_relaxation": {"source": "a calculated one from the Materials Project", "space_group": "P2_1/m", "cell": {"a": 5.845, "b": 7.476, "c": 7.304, "beta": 112.64}, "sites": [["Na", "2e", 0.3661, 0.25, 0.7943], ["Fe", "2a", 0, 0, 0], ["H", "4f", 0.3077, 0.5916, 0.3779], ["H", "4f", 0.4343, 0.0686, 0.3079], ["S", "2e", 0.8467, 0.25, 0.3093], ["O", "2e", 0.0993, 0.25, 0.4603], ["O", "2e", 0.6583, 0.25, 0.4076], ["O", "4f", 0.2048, 0.5873, 0.8201], ["O", "4f", 0.3398, 0.5445, 0.2636], ["F", "2e", 0.116, 0.25, 0.9692]]}}, "values": {"formation_energy_eV_per_atom": -1.62, "energy_above_hull_meV_per_atom": 0, "band_gap_eV": 3.6, "gap_is_direct": true, "least_direct_gap_eV": 3.6, "density_g_per_cm3": 2.73, "volume_Å3_per_atom": 10.01, "magnetic_order": "antiferromagnetic", "kind_of_order_is_decided_in_this_method": true, "net_moment_μB_per_formula_unit": 0.0, "dimensions_of_bonding": 3, "is_polar": false, "nearest_neighbours_Å": {"H–O": 0.98, "S–O": 1.46, "Fe–F": 2.0, "Na–F": 2.26}, "neighbours": {"Na": "1 F at 2.26 Å and 7 O (5 at 2.35 to 2.67 and 2 at 3.05 Å)", "Fe": "2 F at 2.00 Å and 4 O (2 at 2.16 and 2 at 2.17 Å) [FeF₂O₄ octahedron, angles 85 to 95°]", "H1 and H2": "1 O at 0.98 Å, facing 1 O at 1.81 to 1.88 Å (O–H···O 155 to 167°)", "S": "4 O (1 at 1.46, 2 at 1.49 and 1 at 1.51 Å)", "O1": "1 S at 1.46 Å and 1 Na at 2.35 Å", "O2": "1 S at 1.51 Å", "O3": "1 S at 1.49 Å, 1 Fe at 2.17 Å (S–O–Fe 125°) and 2 Na at 2.67 and 3.05 Å", "O4": "2 H at 0.98 Å (107° apart), 1 Fe at 2.16 Å and 1 Na at 2.42 Å", "F": "2 Fe at 2.00 Å (133° apart) and 1 Na at 2.26 Å"}, "shortest_distances_of_other_pairs_Å": {"Na–Fe": 3.54, "Fe–Fe": 3.68}, "lowest_mixture_of_other_formulas": [{"formula": "Na2Fe(SO4)2·4H2O", "space_group": "P2_1/c", "share_of_atoms": 0.893, "formation_energy_eV_per_atom": -1.509, "structure_is_from": "the Materials Project"}, {"formula": "FeF2", "space_group": "P4_2/mnm", "share_of_atoms": 0.107, "formation_energy_eV_per_atom": -2.537, "structure_is_from": "the Materials Project"}], "energy_above_that_mixture_meV_per_atom": -1}, "notes_on_the_results": {"notes": ["Through its 7 O and 1 F, Na shares edges with 2 Na, 4 Fe and 1 S, and corners with 3 S. Through its 4 O and 2 F, Fe shares edges with 4 Na, and corners with 2 Fe (Fe–F–Fe 133°) and 2 S. Through its 4 O, S shares an edge with 1 Na, and corners with 3 Na and 2 Fe.", "The formation energy is relative to bcc Na, Fe's fitted energy, H₂ molecules, orthorhombic S₈, O₂'s fitted energy and F₂'s fitted energy.", "The relaxed crystal is itself among the listed phases, one from the Materials Project, and the Materials Project or the COD lists a sample in its space group.", "Occupations of the d shells' natural orbitals, out of 1 for each spin, with U = 2.5 eV on Fe: Fe, majority 1.00 × 4, 0.99 and minority 0.99, 0.10, 0.07, 0.03, 0.02.", "The electrons with a U may settle in several states, and this is the lowest that a search found in this cell.", "The band gap is direct, at Γ. The valence bands are as high at the zone-boundary point k = (0.5, 0, 0), to within 0.01 eV. Here k is in the reciprocal axes of the conventional cell."]}, "run_times": {"relaxation_and_ground_state": ["The learned potential PET-OMat, first guess at the structure, which DFT may not use (28 atoms): 9 s on 4 vCPUs (Intel Xeon).", "r²SCAN+U single point, 22 runs (spin-polarised): from 7 s (28 atoms, 20 k-points, light settings) to 38 s (28 atoms, 144 k-points) on 16 vCPUs (AMD EPYC), summing to 6.6 min.", "r²SCAN+U single point (28 atoms, 40 k-points, light settings): 17 s on 4 vCPUs (AMD EPYC).", "r²SCAN+U search for the lowest filling of the orbitals, 2 runs (28 atoms, 12 k-points, spin-polarised, light settings): 34 s to 2.6 min each on 4 vCPUs (AMD EPYC).", "r²SCAN+U relaxation (28 atoms, 36 k-points, spin-polarised, 7 steps): 33 s on 16 vCPUs (AMD EPYC).", "r²SCAN+U single point with band energies, 2 runs (28 atoms, 144 k-points, spin-polarised): 33 s (bands at 52 k-points) and 47 s (bands at 139 k-points) on 16 vCPUs (AMD EPYC).", "Together these used 2.5 vCPU-hours."]}}